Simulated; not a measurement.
{"material": "amorphous Si₄₀Al₃₁Hf₂₉ oxide", "nominal_atomic_percent": {"Al": 10.9, "Hf": 10.19, "O": 64.85, "Si": 14.06}, "how_its_cells_were_made": "The learned potential PET-MAD-S 1.6 cooled 6 melts of about 100 atoms (starting temperature 4100 to 4500 K) at 89 to 98 K/ps, with its pressure corrected to DFT's, to 45% of their starting temperature, and then to 300 K in a few ps. VASP, in r²SCAN+rVV10 without spin, then relaxed each glass's atoms and volume at 0 K. Springs kept the hot anions from pairing. So fast a quench leaves more disorder than a real glass has, and the composition may really crystallise or unmix.", "cells": 6, "density": {"method": "The volume that VASP's r²SCAN+rVV10 gave after the learned potential's quench.", "known_error": "It was 4% from the measured density (root mean square) in 45 oxide glasses and dense films.", "g_per_cm3": 4.59}, "thermal_conductivity": {"method": "Calculated by the harmonic theory of Allen and Feldman, in r²SCAN+rVV10 without spin, by our plane-wave PAW DFT code. That relaxed each cell's atoms again at its volume, to 0.003 eV/Å, and found its force constants by perturbation theory, at 500 eV and Γ. They were interpolated to 4×4×4 wavevectors, with the long-ranged forces of the Born charges. A mode's diffusivity sums its couplings to the others by the heat flux, and we gave that sum's delta function a Gaussian's standard deviation of 1.4 meV, which is four spacings of the lower half of the modes. The modes have Bose–Einstein statistics, and the structure is frozen at every temperature. Anharmonicity, the long free paths of sound waves, any electrons' heat and a film's interfaces are left out.", "known_error": "It usually reads low, and it failed its check on films. For about 55 bulk oxide glasses at room temperature, it gave a median 0.8 of the measured value, and 0.65 to 1.1 for eight in ten. About a quarter of those were measured as diffusivities, which we multiplied by our own heat capacities. For 19 oxide and nitride films the median was 0.8 too, but that range was 0.5 to 1.6, and it predicted the changes between one laboratory's films no better than assuming none. In–Zn and In–Ga–Zn oxides read 0.45 to 0.75, and no oxide of Hf or Zr could be checked. Other temperatures are nearly unchecked, and the cold values can be much lower still, as Si₃N₄'s was at 100 K.", "numerical_tests": "In tests on three to fourteen oxide cells each, other k-points, a higher cutoff or HSE06 moved the value at 300 K by under 2%. Twice the atoms moved Al₂O₃'s by 2%, and SiO₂'s by −1 ± 8%. VASP's force constants, with our own sum, agreed within 3% in two cells.", "at_300_k_w_per_m_k": 0.732, "its_standard_error_over_the_cells": 0.03, "by_cell_at_300_k_w_per_m_k": {"1": 0.757, "2": 0.794, "3": 0.67, "4": 0.788, "5": 0.639, "6": 0.743}, "thermal_diffusivity_at_300_k_mm2_per_s": 0.345, "by_temperature_w_per_m_k": {"100 K": 0.339, "150 K": 0.484, "200 K": 0.591, "250 K": 0.671, "300 K": 0.732, "400 K": 0.813, "500 K": 0.862, "600 K": 0.893}}, "minimum_thermal_conductivity": {"method": "Cahill and Pohl's formula, for comparison, with the speeds of sound from Voigt's averages of VASP's r²SCAN+rVV10 elastic constants. For those a learned potential proposed how the ions follow a strain.", "known_error": "For about 75 oxides and nitrides, the value at 300 K was a median 1.0 times the measured one, and 0.7 to 1.6 for eight in ten. Such cells' Young's moduli average about a fifth under the measured ones, so the speeds are probably a tenth low.", "longitudinal_and_transverse_speeds_km_per_s": [5.31, 2.92], "at_300_k_w_per_m_k": 1.0, "at_high_temperature_w_per_m_k": 1.1}, "thermodynamics": {"method": "Our harmonic sums over the same r²SCAN+rVV10 modes of our DFT code, at constant volume.", "known_error": "They weren't checked against measurements. They leave out anharmonicity, expansion, the glass transition and the configurational entropy.", "heat_capacity_j_per_g_k": {"100 K": 0.169, "150 K": 0.265, "200 K": 0.344, "250 K": 0.409, "300 K": 0.461, "400 K": 0.536, "500 K": 0.583, "600 K": 0.614}, "vibrational_entropy_at_300_k_j_per_k_and_mole_of_atoms": 15.8, "zero_point_energy_mev_per_atom": 89.5}, "vibrations": {"method": "Our sums over the same harmonic r²SCAN+rVV10 modes and Allen–Feldman diffusivities of our DFT code, with the cells pooled. A participation ratio is 1 where all atoms share a mode's energy equally.", "known_error": "They weren't checked against measurements. In four cells of various glasses, VASP's wavenumbers agreed within about 5 cm⁻¹ (root mean square). So small a cell describes the lowest band poorly, and overstates a localised mode's participation ratio.", "columns": ["per cent of the modes", "their mean diffusivity in mm²/s", "per cent of the conductivity at 300 K", "their mean participation ratio at Γ", "per cent of the infrared intensity at Γ, by the Born charges of every cell"], "by_wavenumber_per_cm": {"0 to 100": [6.5, 0.606, 17.4, 0.18, 0.4], "100 to 200": [13.8, 0.412, 24.0, 0.35, 2.4], "200 to 300": [13.7, 0.359, 19.3, 0.43, 4.6], "300 to 400": [13.1, 0.322, 14.9, 0.42, 8.0], "400 to 500": [11.7, 0.285, 10.2, 0.38, 11.9], "500 to 600": [9.4, 0.241, 5.9, 0.31, 9.9], "600 to 700": [7.3, 0.223, 3.4, 0.26, 10.6], "700 to 800": [6.5, 0.207, 2.3, 0.23, 9.9], "800 to 900": [4.9, 0.142, 0.9, 0.12, 10.5], "900 to 1000": [5.2, 0.159, 0.8, 0.13, 12.7], "1000 to 1100": [5.1, 0.183, 0.7, 0.12, 11.7], "1100 to 1200": [2.5, 0.214, 0.3, 0.07, 6.6], "1200 to 1300": [0.3, 0.095, 0.0, 0.02, 0.7]}}, "dielectric_response": {"method": "Perturbation theory in r²SCAN+rVV10 by our DFT code, on a shifted 2×2×2 mesh, with the ions' part from the harmonic modes at Γ. One soft mode can dominate that part in a cell, so these are medians over every cell.", "known_error": "These weren't themselves checked against measurements. In 356 oxide cells both constants were a median 2% above those of a method in VASP, whose static constant erred by about 25% against measured oxides. That one was 1.6 to 1.8 times too high for five of nine films with much La or Zr, and only 0.4 to 0.6 of the four highest measured constants, those of Nb₂O₅, SrTa₂O₆, LaLuO₃ and a bismuth borate.", "electronic_dielectric_constant": 2.94, "static_dielectric_constant": 8.65, "mean_born_charges_e": {"Al": 2.84, "Hf": 4.5, "O": -1.9, "Si": 3.34}}, "run_times": ["r²SCAN+rVV10 relaxation, perturbation theory with a field and Allen–Feldman sums in our DFT code, 6 runs (97 to 102 atoms): 447 to 636 s each on 16 vCPUs (AMD EPYC)."]}